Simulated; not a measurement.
{"formula": "Y4C3", "space_group": "I-43d", "property": "surface energy and band edges", "of": {"face": "(1 1 0)", "terminations": ["half a plane of C, with C at 0.70 Å and Y at 0.89 Å beneath it as cut", "half a plane of C, with C at 0.70 Å and Y at 0.89 Å beneath it as cut"]}, "method": {"name": "r²SCAN on a slab, with HSE06 for the band edges that are marked so", "program": "dft", "known_error": "In our tests on ten faces, ionisation energies were on average 0.4 eV off in HSE06 and 0.8 in r²SCAN, and up to 1.1 and 1.7 too low (MgO), and seven faces' affinities 0.3 and 0.4 eV off on average, and up to 0.9 and 1.2; the surface energy is untested."}, "notes": ["The band edges given are the crystal's own.", "The surface stress is rough: in our test on one face of a metal, it went from 0.8 to 1.9 N/m with the mesh and the thickness.", "The cut leaves half of one plane on each side, and a face that ends in a whole plane can have very different values.", "The cut breaks 27.3 Y–C (2.43 to 3.08 Å) bonds per nm², for the two new faces together.", "The slab's two sides end in the same planes, but their atoms may lie differently, so its energy and stress are their means, and any pair of numbers has one for each.", "The slab is bare and stoichiometric. A learned potential (PET-OMat) chose its cut and starting positions, from which r²SCAN relaxed it, with its middle held. A reconstruction may have been missed.", "The remaining notes are on the crystal's structure and ground state.", "In an intermetallic compound, boride, carbide or silicide of a transition metal, the gap in r²SCAN can be too wide as well as too narrow."], "caution": "Some of these results are doubtful; see the notes after them.", "structure": {"cell": {"a": 7.879}, "sites": [["Y", "16c", 0.0447, 0.0447, 0.0447], ["C", "12a", 0.375, 0, 0.25]], "relaxed_in": "r²SCAN", "starting_structure": "a calculated one from the Alexandria database", "slab": {"atoms": 84, "thickness_A": 16.7, "surface_cell": {"a": 6.82, "b": 13.07, "gamma": 100.0}}}, "values": {"mean_surface_energy_J_per_m2": 1.64, "ionisation_energy_eV": [3.44, 3.49], "electron_affinity_eV": [2.64, 2.7], "ionisation_energy_hse06_eV": [3.52, 3.61], "electron_affinity_hse06_eV": [2.38, 2.46], "work_function_eV": [3.45, 3.5], "mean_tensile_surface_stress_averaged_over_directions_N_per_m": 0.0, "outer_atoms_move_out_from_slab_middle_A": [{"C": -0.54}, {"C": -0.56}]}, "ground_state": {"method": "r²SCAN", "program": "dft", "energy_above_hull_meV_per_atom": 52, "magnetic_order": "none"}, "notes_on_the_results": {"notes": ["The slab has no gap, because its faces have states of their own or charge passes between them. Moments or a larger reconstruction could open a gap and lower the energy.", "HSE06 was run on a mesh that is coarse for a slab with no gap, so its band edges are less sure.", "Another cut of this face gives 1.79 J/m².", "Another cut of this face, which the learned potential puts about as low or lower, wasn't calculated to the end or failed a check."]}, "run_times": {"this_property": ["The learned potential PET-OMat, first guess at the structure, which DFT may not use (14 atoms): 10 s on 4 vCPUs (AMD EPYC).", "The learned potential PET-OMat, screening and relaxations of candidate slabs, 3 runs (at most 128 atoms): from 2.2 min (1 face) to 4.5 min (9 faces) on 16 vCPUs (AMD EPYC), summing to 9.4 min.", "r²SCAN relaxation in a fixed cell, 11 runs (cell with vacuum): from 32 s (42 atoms, 9 k-points, 8 steps) to 4.1 min (84 atoms, 24 k-points, 6 steps) on 16 vCPUs (AMD EPYC), summing to 20 min.", "r²SCAN single point, 24 runs: from 12 s (14 atoms, 165 k-points) to 5.2 min (84 atoms, 40 k-points, cell with vacuum) on 16 vCPUs (AMD EPYC), summing to 44 min.", "r²SCAN single point, 3 runs (14 atoms): from 27 s (144 k-points) to 99 s (768 k-points) on 4 vCPUs (AMD EPYC), summing to 2.6 min.", "r²SCAN single point with band energies, 2 runs (cell with vacuum): 89 s (70 atoms, 16 k-points, bands at 16 k-points) and 5.0 min (84 atoms, 40 k-points, bands at 17 k-points) on 16 vCPUs (AMD EPYC).", "r²SCAN single point with band energies, 2 runs (14 atoms, bands at 1 k-point): 9 s (4×4×4 k-mesh) and 10 s (5×5×5 k-mesh) on 4 vCPUs (AMD EPYC).", "HSE06 single point, 5 runs: from 15 s (14 atoms, 4×4×4 k-mesh) to 3.4 min (56 atoms, 6 k-points, cell with vacuum) on 16 vCPUs (AMD EPYC), summing to 10 min.", "Together these used 24 vCPU-hours.", "These runs were for 6 cuts of its faces together."]}}